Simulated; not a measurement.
{"formula": "Zr3Ir2PdZnIn2", "space_group": "Amm2", "property": "relaxed structure and formation energy", "method": {"name": "r²SCAN", "program": "dft", "known_error": "On alloys and other crystals with few anions or none in our tests, it missed measured formation enthalpies by 0.05 eV per atom and volumes by 1.5% on average. Its competing phases and elements may have used any of our builds. Put on one zero, their energies agreed within 0.13 meV per atom in nine of ten, but about one magnetic run in fifty ended in another state."}, "notes": ["A learned potential took the relaxation's first steps, and DFT finished it. No distortion of lower symmetry was looked for, except any that an order of spins or orbitals brings, so the crystal may be unstable against one.", "The values with spin–orbit coupling rest on a further run, with no atom moved. All the others leave it out.", "The hull is built from a list of measured and predicted phases of these elements, in the same method. Most of those were relaxed by a learned potential and then loosely by DFT, which in a few left the potential's cell as it was.", "In our tests the cohesive energies of 22 transition metals missed by 0.4 eV per atom on average, and a compound carries its elements' errors in proportion.", "The states at the Fermi level are averaged over about 0.1 eV.", "A label such as Zr1 counts that element's sites, in the structure's order.", "Our list of phases has no other structure of this formula, so none was compared."], "values": {"formation_energy_eV_per_atom": -0.756, "energy_above_hull_meV_per_atom": 7, "cohesive_energy_eV_per_atom": 5.39, "band_gap_eV": 0.0, "states_at_fermi_level_per_eV_per_atom": 0.59, "unenhanced_sommerfeld_coefficient_mJ_per_K2_per_mol_of_atoms": 1.39, "density_g_per_cm3": 10.61, "volume_Å3_per_atom": 18.43, "magnetic_order": "none", "formation_energy_with_spin_orbit_eV_per_atom": -0.755, "band_gap_with_spin_orbit_eV": 0.0, "states_at_fermi_level_with_spin_orbit_per_eV_per_atom": 0.62, "dimensions_of_bonding": 3, "is_polar": true, "nearest_neighbours_Å": {"Pd–Zn": 2.55, "Pd–In": 2.68, "Ir–Zn": 2.71, "Zr–Ir": 2.77}, "neighbours": {"Zr1": "4 Ir at 2.81 Å, 2 Zn at 2.84 Å, 4 In at 3.22 Å, 1 Pd at 3.34 Å and 2 Zr at 3.39 Å", "Zr2": "4 Ir (2 at 2.77 and 2 at 2.95 Å), 1 Pd at 2.91 Å, 4 In (2 at 3.05 and 2 at 3.21 Å), 2 Zn at 3.10 Å and 2 Zr at 3.39 Å", "Ir": "1 Zn at 2.71 Å, 6 Zr (2 at 2.77, 2 at 2.81 and 2 at 2.95 Å) and 2 In at 2.81 and 2.82 Å", "Pd": "2 Zn at 2.55 Å, 4 In at 2.68 Å and 3 Zr (2 at 2.91 and 1 at 3.34 Å)", "Zn": "2 Pd at 2.55 Å, 2 Ir at 2.71 Å and 6 Zr (2 at 2.84 and 4 at 3.10 Å)", "In": "2 Pd at 2.68 Å, 2 Ir at 2.81 and 2.82 Å, 6 Zr (2 at 3.05, 2 at 3.21 and 2 at 3.22 Å) and 3 In (2 at 3.39 and 1 at 3.41 Å)"}, "shortest_distances_of_other_pairs_Å": {"Ir–Ir": 3.39, "Pd–Pd": 3.39, "Zn–Zn": 3.39, "Zn–In": 3.54}, "lowest_mixture_of_other_formulas": [{"formula": "Zr3Ir2In3", "space_group": "P-62m", "share_of_atoms": 0.444, "formation_energy_eV_per_atom": -0.732, "structure_is_from": "OQMD"}, {"formula": "ZrIrZn", "space_group": "Cmcm", "share_of_atoms": 0.333, "formation_energy_eV_per_atom": -0.81, "structure_is_from": "Alexandria"}, {"formula": "Pd2ZrIn", "space_group": "Fm-3m", "share_of_atoms": 0.222, "formation_energy_eV_per_atom": -0.752, "structure_is_from": "the Materials Project"}], "energy_above_that_mixture_meV_per_atom": 7}, "structure": {"cell": {"a": 3.39, "b": 12.998, "c": 7.528}, "sites": [["Zr", "2a", 0, 0, 0], ["Zr", "4d", 0, 0.1959, 0.3696], ["Ir", "4e", 0.5, 0.1657, 0.0835], ["Pd", "2a", 0, 0, 0.5565], ["Zn", "2b", 0.5, 0, 0.3028], ["In", "4e", 0.5, 0.1312, 0.7147]], "relaxed_in": "r²SCAN", "before_relaxation": {"source": "a calculated one from the Open Quantum Materials Database", "space_group": "Amm2", "cell": {"a": 3.373, "b": 13.156, "c": 7.604}, "sites": [["Zr", "2a", 0, 0, 0], ["Zr", "4d", 0, 0.1946, 0.3716], ["Ir", "4e", 0.5, 0.1653, 0.0854], ["Pd", "2a", 0, 0, 0.561], ["Zn", "2b", 0.5, 0, 0.3048], ["In", "4e", 0.5, 0.1327, 0.7172]]}}, "notes_on_the_results": {"notes": ["The formation energy is relative to ω-Zr (lower in r²SCAN than its usual form), fcc Ir, fcc Pd (ferromagnetic in r²SCAN, unlike the real metal; the moments lower that metal by about 10 meV per Pd atom), hcp Zn and tetragonal In.", "No lower state came from starting with parallel or opposed spins."]}, "run_times": {"relaxation_and_ground_state": ["The learned potential PET-MAD, first guess at the structure, which DFT may not use (9 atoms): 14 s on 4 vCPUs (AMD EPYC).", "r²SCAN single point, 8 runs (9 atoms): from 13 s (192 k-points, light settings) to 39 s (192 k-points, spin-polarised, light settings) on 4 vCPUs (Intel Xeon), summing to 3.3 min.", "r²SCAN single point, 4 runs (18 atoms, spin-polarised, light settings): from 13 s (96 k-points) to 28 s (120 k-points) on 16 vCPUs, summing to 88 s.", "r²SCAN relaxation, 2 runs (9 atoms): 14 s (275 k-points, 5 steps) and 59 s (540 k-points, 6 steps) on 16 vCPUs (Intel Xeon).", "r²SCAN single point with band energies (9 atoms, 252 k-points, bands at 232 k-points): 27 s on 16 vCPUs (Intel Xeon).", "r²SCAN single point with density of states (9 atoms, 144 k-points, 1,152-point k-mesh for the density of states): 10 s on 16 vCPUs (AMD EPYC).", "r²SCAN+SOC single point with density of states (9 atoms, 144 k-points, 1,152-point k-mesh for the density of states): 47 s on 16 vCPUs (Intel Xeon).", "Together these used 79 vCPU-minutes."]}}